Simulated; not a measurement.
{"material": "amorphous Ge₃₈S₆₂", "nominal_atomic_percent": {"Ge": 38.0, "S": 62.0}, "how_its_cells_were_made": "A learned potential (a NEP) cooled 6 melts of about 100 atoms (starting temperature 1200 K) at 0.7 K/ps, under 0.3 GPa, and another, PET-MAD, annealed them. VASP, in r²SCAN+rVV10 without spin, then relaxed each glass's atoms and volume at 0 K. The melts were cooled under a load, which was chosen to bring six trial glasses near their measured densities. So fast a quench leaves more disorder than a real glass has, and the composition may really crystallise or unmix.", "cell": "Number 3 of 6. One cell's values scatter about the glass's.", "atoms_in_the_cell": {"Ge": 38, "S": 62}, "structure": {"method": "A learned potential's quench, last relaxed in r²SCAN+rVV10 by our DFT code.", "cubic_cell_side_angstrom": 13.771, "positions_angstrom": {"Ge": [[7.04, 2.99, 3.11], [0.56, 4.39, 8.08], [7.88, 4.53, 8.63], [4.94, 5.49, 4.01], [10.53, 9.22, 1.13], [1.79, 0.12, 0.2], [6.1, 0.65, 5.9], [5.4, 6.08, 11.01], [5.43, 1.58, 0.39], [13.53, 2.27, 4.79], [2.96, 8.11, 5.13], [10.13, 10.45, 11.19], [3.19, 4.91, 10.73], [8.79, 1.4, 10.41], [3.94, 1.6, 9.42], [8.49, 10.6, 3.48], [0.71, 10.61, 7.11], [10.94, 7.51, 12.14], [2.53, 7.93, 11.99], [2.82, 10.41, 0.67], [11.08, 3.96, 9.85], [10.5, 8.05, 4.43], [12.31, 4.91, 5.35], [7.0, 3.95, 6.36], [3.19, 8.17, 8.81], [4.87, 10.64, 3.87], [7.54, 12.74, 8.0], [12.63, 10.82, 8.8], [1.57, 11.01, 3.83], [10.04, 10.81, 6.56], [5.4, 12.38, 13.75], [12.66, 1.19, 1.66], [11.04, 2.58, 12.93], [11.47, 13.39, 12.24], [6.06, 5.11, 0.83], [1.27, 13.08, 9.35], [7.64, 8.22, 13.31], [1.81, 2.12, 7.71]], "S": [[9.65, 7.23, 0.57], [12.76, 1.59, 12.01], [12.05, 2.94, 6.38], [8.2, 13.04, 10.14], [3.54, 11.36, 12.64], [12.42, 0.62, 3.81], [1.02, 1.83, 1.52], [10.57, 1.87, 9.19], [11.32, 12.27, 7.67], [1.49, 8.76, 10.25], [13.65, 11.4, 5.18], [7.15, 1.2, 1.81], [5.39, 12.93, 7.65], [13.21, 4.53, 10.05], [5.3, 2.75, 6.93], [5.0, 6.64, 2.06], [1.83, 1.82, 5.44], [1.74, 8.81, 3.45], [11.23, 2.91, 1.32], [4.87, 3.31, 3.54], [5.76, 0.55, 12.28], [6.73, 11.84, 4.03], [11.42, 9.18, 9.64], [4.73, 9.95, 1.77], [13.55, 4.2, 3.64], [7.02, 5.84, 12.67], [0.03, 0.86, 8.39], [6.59, 5.96, 5.42], [13.6, 11.85, 10.52], [9.28, 1.14, 12.63], [10.99, 8.76, 6.47], [1.21, 11.66, 1.7], [7.24, 3.02, 10.19], [10.09, 11.72, 4.52], [8.37, 0.47, 6.69], [8.85, 8.39, 11.25], [2.95, 5.9, 4.99], [8.09, 10.56, 7.57], [7.93, 4.61, 1.86], [3.94, 0.2, 1.38], [3.35, 12.06, 4.61], [2.04, 5.81, 12.37], [11.88, 8.89, 2.86], [2.64, 5.64, 8.66], [11.98, 13.07, 0.73], [4.73, 8.2, 11.5], [11.74, 9.7, 13.11], [1.71, 8.58, 0.17], [9.97, 5.41, 8.6], [8.95, 10.81, 1.3], [13.39, 6.1, 6.86], [5.01, 8.92, 5.31], [10.41, 5.82, 4.56], [2.72, 2.84, 11.03], [2.39, 11.79, 7.89], [2.87, 13.66, 10.67], [8.37, 2.9, 4.86], [8.34, 8.43, 3.95], [6.57, 6.33, 9.12], [1.59, 8.5, 6.91], [4.63, 3.62, 0.01], [10.36, 4.43, 11.92]]}}, "density": {"method": "The volume that VASP's r²SCAN+rVV10 gave after the learned potential's quench.", "known_error": "It was about 4% under the measured density in 32 chalcogenide glasses and films.", "g_per_cm3": 3.02}, "thermal_conductivity": {"method": "Calculated by the harmonic theory of Allen and Feldman, in r²SCAN+rVV10 without spin, by our plane-wave PAW DFT code. That relaxed the cell's atoms again at its volume, to 0.003 eV/Å, and found its force constants by perturbation theory, at 300 eV and Γ. They were interpolated to 4×4×4 wavevectors, with the long-ranged forces of the Born charges. A mode's diffusivity sums its couplings to the others by the heat flux, and we gave that sum's delta function a Gaussian's standard deviation of 0.6 meV, which is four spacings of the lower half of the modes. The modes have Bose–Einstein statistics, and the structure is frozen at every temperature. Anharmonicity, the long free paths of sound waves, any electrons' heat and a film's interfaces are left out.", "known_error": "It usually reads low, and it failed its check on changes. For about 35 chalcogenide glasses and films at room temperature, it gave a median of about 0.75 of the measured value, and 0.6 to 1.15 for eight in ten. Most bulk selenides read about 0.7, as did Ge₂Sb₂Te₅, the best-measured film, while one laboratory's films and two Te-rich glasses mostly read high. It followed the changes among bulk Ge–Ga–Se glasses, but among like tellurides it did worse than assuming none. Other temperatures are unchecked, and many such glasses soften or crystallise below 600 K.", "at_300_k_w_per_m_k": 0.236, "along_x_y_and_z_at_300_k_w_per_m_k": [0.188, 0.236, 0.285], "by_temperature_w_per_m_k": {"100 K": 0.185, "150 K": 0.21, "200 K": 0.223, "250 K": 0.231, "300 K": 0.236, "400 K": 0.242, "500 K": 0.244, "600 K": 0.246}}, "dielectric_response": {"method": "Perturbation theory in r²SCAN+rVV10 by our DFT code, on one shifted k-point, with the ions' part from the harmonic modes at Γ. One soft mode can dominate that part in a cell.", "known_error": "These weren't checked against measurements, and defect levels in a quenched cell's gap can inflate them. In 99 chalcogenide cells the electronic constant was a median 6% above that of a method in VASP, and the static one 9%.", "electronic_dielectric_constant": 5.47, "static_dielectric_constant": 9.58, "mean_born_charges_e": {"Ge": 2.45, "S": -1.5}}, "run_times": ["r²SCAN+rVV10 relaxation, perturbation theory with a field and Allen–Feldman sums in our DFT code (100 atoms): 509 s on 16 vCPUs (AMD EPYC)."]}